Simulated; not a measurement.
{"formula": "Li4CuNBr2", "space_group": "Immm", "property": "orbital make-up of the electronic states", "method": {"name": "r²SCAN, with Löwdin's projections of the states", "program": "our DFT code", "known_error": "In our tests on 61 crystals, our DFT code and VASP agreed within 0.05 eV on a centre and 1 point on a share nine times in ten, but another choice of orbitals often changes a share by 10 to 60% of itself, and typically moves a centre by 0.1 eV, or by 0.3 for an early metal's d and 0.7 for a metal's p."}, "notes": ["Our DFT code projects the states on free atoms' orbitals, made orthogonal by Löwdin's method, and our own script averages over energy, so counts and shares are approximate.", "A shell's centre is the mean energy of the middle 80% of its filled states, over all its element's atoms, and its marks are the means around their 10% and 90% points. Its count includes its share of the bonds, so a formally empty shell has one too.", "What a shell has below the lowest energy that is counted, as in the 2s bands of N, O and F, is left out, so its count can be short.", "Energies are from the valence-band top, and states are counted down to −12 eV. A shell may have gaps between its marks, so its centre is a mean and needn't be a level. Weight in a distant band can pull a mark far out, and the centre too.", "The shares of the highest filled and the lowest empty state are means over any states that are degenerate with them. Those within 0.3 eV can differ, since a flatter band nearby can outweigh that state.", "These states are calculated without spin–orbit coupling, which would split Br 4p.", "The remaining notes are on the crystal's structure and ground state.", "r²SCAN puts Cu's and Ag's filled d levels too high, so such a compound's gap is typically 0.6 to 1.1 eV too narrow, and can close."], "caution": "Some of these results are doubtful; see the notes after them.", "structure": {"cell": {"a": 3.676, "b": 6.277, "c": 11.928}, "sites": [["Li", "8l", 0, 0.2855, 0.3782], ["Cu", "2a", 0, 0, 0], ["N", "2b", 0, 0.5, 0.5], ["Br", "4j", 0.5, 0, 0.3204]], "relaxed_in": "r²SCAN", "starting_structure": "a calculated one, made by putting other elements into a structure from the Materials Project or the Crystallography Open Database and relaxing it with the learned potential PET-OMat"}, "values": {"filled_shells": {"Cu 3d": {"electrons_per_atom": 9.6, "centre_eV": -2.54, "lower_mark_eV": -4.2, "upper_mark_eV": -1.2}, "N 2p": {"electrons_per_atom": 4.9, "centre_eV": -3.15, "lower_mark_eV": -5.4, "upper_mark_eV": -0.5}, "Br 4p": {"electrons_per_atom": 5.7, "centre_eV": -4.98, "lower_mark_eV": -5.9, "upper_mark_eV": -4.0}}, "shares_within_0.3_eV_of_the_valence_band_top_percent": {"N 2p": 47, "Cu 3d": 44, "Br 4p": 1, "the rest": 8}, "shares_within_0.3_eV_of_the_conduction_band_bottom_percent": {"Cu 3d": 5, "N 2p": 2, "Br 4p": 1, "the rest": 92}, "shares_of_the_highest_filled_state_percent": {"N 2p": 50, "Cu 3d": 44, "the rest": 7}, "shares_of_the_lowest_empty_state_percent": {"Cu 3d": 16, "the rest": 84}}, "ground_state": {"method": "r²SCAN", "program": "our DFT code", "energy_above_hull_meV_per_atom": 20, "magnetic_order": "none"}, "notes_on_the_results": {"notes": ["The rest of the states lies in shells that aren't named, such as most elements' outer s, or in no orbital, as between the atoms. At the conduction-band bottom it is so large that the named shells are a poor description. Most metals' empty p shells aren't projected on, so their neighbours' counts and shares take in part of that weight."]}, "run_times": {"this_property": ["Our DFT code, r²SCAN single point with density of states (8 atoms, 7×7×7 k-mesh, 16×16×16 k-mesh for the density of states): 24 s on 16 vCPUs (Intel Xeon)."]}}